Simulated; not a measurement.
{"formula": "BaEuSiS4", "space_group": "P2_1/m", "property": "band gap", "method": {"name": "HSE06, without phonons or spin–orbit coupling", "program": "our DFT code", "known_error": "In our tests on three rock-salt chalcogenides of divalent europium, HSE06's gap was 1 to 1.5 eV narrower than the measured one, and we have no test on its other compounds."}, "notes": ["The least direct gap is taken within one spin.", "With divalent europium this gap depends on the code: VASP's is usually about 0.3 eV narrower than our DFT code's.", "HSE06 with spin–orbit coupling isn't set up here for magnets.", "Coordinates of k are in the reciprocal axes of the conventional cell.", "The remaining notes are on the crystal's structure and ground state.", "r²SCAN can make the volume of a compound of divalent Eu 5% too small.", "r²SCAN puts europium's filled 4f states too high, so the real gap may be much wider than r²SCAN's.", "r²SCAN+rVV10 can choose the wrong magnetic order, or give one to a crystal that really has none."], "caution": "The crystal's structure or ground state is in some doubt; see the notes after the results.", "structure": {"cell": {"a": 6.496, "b": 6.644, "c": 8.543, "beta": 108.7}, "sites": [["Ba", "2e", 0.2152, 0.25, 0.424], ["Eu", "2e", 0.2819, 0.25, 0.9534], ["Si", "2e", 0.7097, 0.25, 0.8034], ["S", "2e", 0.8861, 0.25, 0.0584], ["S", "2e", 0.9075, 0.25, 0.6472], ["S", "4f", 0.502, 0.4988, 0.2503]], "relaxed_in": "r²SCAN+rVV10", "starting_structure": "a guess, made by putting other elements into another crystal's structure, and relaxing or resizing it with learned potentials"}, "values": {"band_gap_eV": 2.27, "gap_type": "indirect, but nearly direct", "valence_top_at": "Γ", "conduction_bottom_at": "zone-boundary point k = (0.5, 0, 0)", "least_direct_gap_eV": 2.28, "least_direct_gap_at": "zone-boundary point k = (0.5, 0, 0)", "band_gap_with_spin_orbit_eV": null}, "ground_state": {"method": "r²SCAN+rVV10", "program": "our DFT code", "energy_above_hull_meV_per_atom": 0, "band_gap_eV": 0.48, "magnetic_order": "ferromagnetic", "kind_of_order_is_decided_in_this_method": false}, "notes_on_the_results": {"notes": ["Both edges belong to the majority spin.", "The remaining notes are on the crystal's structure and ground state.", "The magnetic order is undecided, since the lowest states are too close to rank with confidence.", "The gap depends on the order: in r²SCAN+rVV10 and on the same k-points, another state, with opposed spins and no net moment, has a gap that is 0.08 eV wider."]}, "run_times": {"this_property": ["Our DFT code, HSE06 single point with band energies (14 atoms, 24 k-points, bands at 4 k-points, spin-polarised): 43 s on 16 vCPUs (Intel Xeon)."]}}